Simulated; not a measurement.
{"material": "amorphous Y₀.₈La₀.₂O₁.₅ on 4H-SiC", "family": "amorphous insulators on GaN and silicon carbide", "design": {"channel": "4H-SiC", "host": "Y", "guest": "La", "share": 0.2, "nitrogen": 0}, "what": "one periodic stack of partly crystallised Y₀.₈La₀.₂O₁.₅ and 4H-SiC(0001), with two interfaces", "formula": "La7Y29C120H24O66Si120", "method": "Quenched from the melt with the learned potential PET-MAD, and partly relaxed in r²SCAN with the channel's inner planes held. The barriers use this stack's line-up, HSE06 edges for the channel, and dielectric-dependent PBE0 edges for the vibrating glass. The channel is two mirrored halves, whose backs are capped with hydrogen and face each other across a gap.", "check_against_measurements": {"summary": "Barriers for holes were compared with 18 photoemission values from three groups, mostly of simple oxides on GaN. A change of insulator within one group's values was 0.63 eV off, against 1.03 eV for predicting no change, but among the metal oxides alone it was hardly better than predicting no change. Barriers for electrons failed the same check (1.6 eV off, no better than no change), and oxynitrides, the interface's own dipole and the other properties are unchecked.", "properties": {"barrier for holes": {"bar": "missed, with an error in a change of 0.63 eV, where 0.5 was allowed and predicting no change gives 1.03", "least_change_taken_as_resolved": "0.65 eV"}}, "failed": {"barrier for electrons": "an error in a change of 1.63 eV, against a bar of 0.50 and 1.60 for predicting no change"}}, "known_limit": "Against 12 measured cases on GaN and SiC, ten of this method's conduction edges were within about 0.8 eV, as often high as low. MgO's was about 3 eV too low, and that of an oxide of Al and Ti 1.5 eV too high. So a change in the barrier for electrons between insulators was no better than predicting none.", "caveats": ["By our own rule, a cell is partly crystallised if its cations' strongest Bragg peak is over half a perfect crystal's. Glassy ones have 0.15 to 0.4 of it, and some lie between.", "The hybrid's gaps of these glasses can miss those of real films by about 2 eV either way. Silica's is 9.9 eV against a measured 8.9 (Afanas'ev and Stesmans, 2000), and MgO's barriers on GaN are 2.3 eV for holes and 0.1 for electrons, against a measured 1.2 and 2.8 (Supardan and colleagues, 2019)."], "caution": "Some of these results are doubtful; see the notes after them.", "quench_ps": 13.8, "partly_crystallised": true, "strongest_bragg_peak_of_the_cations": 0.674, "barriers_ev": {"electrons": -0.021, "holes": 2.308}, "r2scan_gap_at_one_k_point_ev": 0.978, "largest_force_left_ev_angstrom": 0.065, "structure_from_learned_potential": {"lattice_angstrom": [[9.228, 5.328, 0.0], [-9.228, 5.328, 0.0], [0.0, 0.0, 45.742]], "sites_fractional": [["Si", 0.0059, 0.5057, 0.5996], ["Si", 0.1694, 0.8348, 0.6022], ["Si", 0.0038, 0.0043, 0.5902], ["Si", 0.1599, 0.3314, 0.5986], ["Si", 0.3375, 0.6711, 0.5993], ["Si", 0.3357, 0.1673, 0.6006], ["Si", 0.4946, 0.4999, 0.5999], ["Si", 0.6736, 0.8403, 0.5994], ["Si", 0.5041, 0.0024, 0.5999], ["Si", 0.6672, 0.3368, 0.5995], ["Si", 0.8311, 0.669, 0.5998], ["Si", 0.8338, 0.1763, 0.5978], ["C", 0.1703, 0.6723, 0.5859], ["C", 0.3335, 0.9999, 0.5867], ["C", 0.171, 0.1696, 0.5845], ["C", 0.3295, 0.4996, 0.5856], ["C", 0.5056, 0.8367, 0.5854], ["C", 0.4995, 0.3352, 0.5858], ["C", 0.6653, 0.6685, 0.586], ["C", 0.8373, 0.0073, 0.5848], ["C", 0.6662, 0.1704, 0.5847], ["C", 0.836, 0.5045, 0.5861], ["C", 0.0016, 0.8345, 0.5863], ["C", 0.9999, 0.3382, 0.5842], ["Si", 0.1677, 0.6681, 0.5446], ["Si", 0.3335, 0.9996, 0.545], ["Si", 0.1685, 0.1679, 0.5431], ["Si", 0.3326, 0.5001, 0.5443], ["Si", 0.5006, 0.8336, 0.5443], ["Si", 0.5, 0.3335, 0.5445], ["Si", 0.6655, 0.6661, 0.5445], ["Si", 0.8331, 0.0011, 0.543], ["Si", 0.6661, 0.1676, 0.544], ["Si", 0.8334, 0.5004, 0.5446], ["Si", 0.0007, 0.8325, 0.5437], ["Si", 0.0, 0.335, 0.5437], ["C", 0.1667, 0.5, 0.5304], ["C", 0.3333, 0.8333, 0.5304], ["C", 0.1667, 1.0, 0.5304], ["C", 0.3333, 0.3333, 0.5304], ["C", 0.5, 0.6667, 0.5304], ["C", 0.5, 0.1667, 0.5304], ["C", 0.6667, 0.5, 0.5304], ["C", 0.8333, 0.8333, 0.5304], ["C", 0.6667, 1.0, 0.5304], ["C", 0.8333, 0.3333, 0.5304], ["C", 0.0, 0.6667, 0.5304], ["C", 0.0, 0.1667, 0.5304], ["Si", 0.1667, 0.5, 0.489], ["Si", 0.3333, 0.8333, 0.489], ["Si", 0.1667, 1.0, 0.489], ["Si", 0.3333, 0.3333, 0.489], ["Si", 0.5, 0.6667, 0.489], ["Si", 0.5, 0.1667, 0.489], ["Si", 0.6667, 0.5, 0.489], ["Si", 0.8333, 0.8333, 0.489], ["Si", 0.6667, 1.0, 0.489], ["Si", 0.8333, 0.3333, 0.489], ["Si", 0.0, 0.6667, 0.489], ["Si", 0.0, 0.1667, 0.489], ["C", 0.1667, 0.6667, 0.4752], ["C", 0.3333, 0.0, 0.4752], ["C", 0.1667, 0.1667, 0.4752], ["C", 0.3333, 0.5, 0.4752], ["C", 0.5, 0.8333, 0.4752], ["C", 0.5, 0.3333, 0.4752], ["C", 0.6667, 0.6667, 0.4752], ["C", 0.8333, 0.0, 0.4752], ["C", 0.6667, 0.1667, 0.4752], ["C", 0.8333, 0.5, 0.4752], ["C", 0.0, 0.8333, 0.4752], ["C", 0.0, 0.3333, 0.4752], ["Si", 0.1667, 0.6667, 0.434], ["Si", 0.3333, 0.0, 0.434], ["Si", 0.1667, 0.1667, 0.434], ["Si", 0.3333, 0.5, 0.434], ["Si", 0.5, 0.8333, 0.434], ["Si", 0.5, 0.3333, 0.434], ["Si", 0.6667, 0.6667, 0.434], ["Si", 0.8333, 0.0, 0.434], ["Si", 0.6667, 0.1667, 0.434], ["Si", 0.8333, 0.5, 0.434], ["Si", 0.0, 0.8333, 0.434], ["Si", 0.0, 0.3333, 0.434], ["C", 1.0, 0.5, 0.4203], ["C", 0.1667, 0.8333, 0.4203], ["C", 0.0, 0.0, 0.4203], ["C", 0.1667, 0.3333, 0.4203], ["C", 0.3333, 0.6667, 0.4203], ["C", 0.3333, 0.1667, 0.4203], ["C", 0.5, 0.5, 0.4203], ["C", 0.6667, 0.8333, 0.4203], ["C", 0.5, 1.0, 0.4203], ["C", 0.6667, 0.3333, 0.4203], ["C", 0.8333, 0.6667, 0.4203], ["C", 0.8333, 0.1667, 0.4203], ["Si", 1.0, 0.5, 0.3789], ["Si", 0.1667, 0.8333, 0.3789], ["Si", 0.0, 0.0, 0.3789], ["Si", 0.1667, 0.3333, 0.3789], ["Si", 0.3333, 0.6667, 0.3789], ["Si", 0.3333, 0.1667, 0.3789], ["Si", 0.5, 0.5, 0.3789], ["Si", 0.6667, 0.8333, 0.3789], ["Si", 0.5, 1.0, 0.3789], ["Si", 0.6667, 0.3333, 0.3789], ["Si", 0.8333, 0.6667, 0.3789], ["Si", 0.8333, 0.1667, 0.3789], ["C", 0.1667, 0.6667, 0.3651], ["C", 0.3333, 0.0, 0.3651], ["C", 0.1667, 0.1667, 0.3651], ["C", 0.3333, 0.5, 0.3651], ["C", 0.5, 0.8333, 0.3651], ["C", 0.5, 0.3333, 0.3651], ["C", 0.6667, 0.6667, 0.3651], ["C", 0.8333, 0.0, 0.3651], ["C", 0.6667, 0.1667, 0.3651], ["C", 0.8333, 0.5, 0.3651], ["C", 0.0, 0.8333, 0.3651], ["C", 0.0, 0.3333, 0.3651], ["H", 0.1667, 0.6667, 0.3417], ["H", 0.3333, 0.0, 0.3417], ["H", 0.1667, 0.1667, 0.3417], ["H", 0.3333, 0.5, 0.3417], ["H", 0.5, 0.8333, 0.3417], ["H", 0.5, 0.3333, 0.3417], ["H", 0.6667, 0.6667, 0.3417], ["H", 0.8333, 0.0, 0.3417], ["H", 0.6667, 0.1667, 0.3417], ["H", 0.8333, 0.5, 0.3417], ["H", 0.0, 0.8333, 0.3417], ["H", 0.0, 0.3333, 0.3417], ["Si", 0.0022, 0.4992, 0.9993], ["Si", 0.1636, 0.8364, 0.9981], ["Si", 0.9932, 0.9996, 1.0], ["Si", 0.1683, 0.333, 0.9987], ["Si", 0.3351, 0.6723, 0.9984], ["Si", 0.3282, 0.1675, 0.9992], ["Si", 0.5022, 0.5057, 0.9996], ["Si", 0.6652, 0.841, 0.0002], ["Si", 0.5033, 0.0073, 0.9999], ["Si", 0.6662, 0.3316, 0.9996], ["Si", 0.831, 0.6659, 0.001], ["Si", 0.8369, 0.1693, 0.9994], ["C", 0.1666, 0.6699, 0.0122], ["C", 0.3317, 0.0016, 0.0126], ["C", 0.1635, 0.1662, 0.0136], ["C", 0.3339, 0.5037, 0.0125], ["C", 0.4974, 0.837, 0.0136], ["C", 0.499, 0.335, 0.0127], ["C", 0.6667, 0.6713, 0.0138], ["C", 0.8315, 0.0028, 0.0145], ["C", 0.6695, 0.1693, 0.014], ["C", 0.8341, 0.4992, 0.0131], ["C", 0.9985, 0.8337, 0.0134], ["C", 0.0031, 0.3353, 0.0133], ["Si", 0.1669, 0.6675, 0.0544], ["Si", 0.3327, 0.0, 0.0545], ["Si", 0.1661, 0.1668, 0.0548], ["Si", 0.3333, 0.5008, 0.0544], ["Si", 0.4993, 0.8338, 0.0549], ["Si", 0.4997, 0.3335, 0.0545], ["Si", 0.6665, 0.6676, 0.055], ["Si", 0.8331, 0.0006, 0.0552], ["Si", 0.6673, 0.1671, 0.055], ["Si", 0.8336, 0.4995, 0.0548], ["Si", 0.0001, 0.8335, 0.0548], ["Si", 0.0006, 0.3336, 0.0547], ["C", 0.1667, 0.5, 0.0687], ["C", 0.3333, 0.8333, 0.0687], ["C", 0.1667, 1.0, 0.0687], ["C", 0.3333, 0.3333, 0.0687], ["C", 0.5, 0.6667, 0.0687], ["C", 0.5, 0.1667, 0.0687], ["C", 0.6667, 0.5, 0.0687], ["C", 0.8333, 0.8333, 0.0687], ["C", 0.6667, 1.0, 0.0687], ["C", 0.8333, 0.3333, 0.0687], ["C", 0.0, 0.6667, 0.0687], ["C", 0.0, 0.1667, 0.0687], ["Si", 0.1667, 0.5, 0.1101], ["Si", 0.3333, 0.8333, 0.1101], ["Si", 0.1667, 1.0, 0.1101], ["Si", 0.3333, 0.3333, 0.1101], ["Si", 0.5, 0.6667, 0.1101], ["Si", 0.5, 0.1667, 0.1101], ["Si", 0.6667, 0.5, 0.1101], ["Si", 0.8333, 0.8333, 0.1101], ["Si", 0.6667, 1.0, 0.1101], ["Si", 0.8333, 0.3333, 0.1101], ["Si", 0.0, 0.6667, 0.1101], ["Si", 0.0, 0.1667, 0.1101], ["C", 0.1667, 0.6667, 0.1239], ["C", 0.3333, 0.0, 0.1239], ["C", 0.1667, 0.1667, 0.1239], ["C", 0.3333, 0.5, 0.1239], ["C", 0.5, 0.8333, 0.1239], ["C", 0.5, 0.3333, 0.1239], ["C", 0.6667, 0.6667, 0.1239], ["C", 0.8333, 0.0, 0.1239], ["C", 0.6667, 0.1667, 0.1239], ["C", 0.8333, 0.5, 0.1239], ["C", 0.0, 0.8333, 0.1239], ["C", 0.0, 0.3333, 0.1239], ["Si", 0.1667, 0.6667, 0.1651], ["Si", 0.3333, 0.0, 0.1651], ["Si", 0.1667, 0.1667, 0.1651], ["Si", 0.3333, 0.5, 0.1651], ["Si", 0.5, 0.8333, 0.1651], ["Si", 0.5, 0.3333, 0.1651], ["Si", 0.6667, 0.6667, 0.1651], ["Si", 0.8333, 0.0, 0.1651], ["Si", 0.6667, 0.1667, 0.1651], ["Si", 0.8333, 0.5, 0.1651], ["Si", 0.0, 0.8333, 0.1651], ["Si", 0.0, 0.3333, 0.1651], ["C", 1.0, 0.5, 0.1788], ["C", 0.1667, 0.8333, 0.1788], ["C", 0.0, 0.0, 0.1788], ["C", 0.1667, 0.3333, 0.1788], ["C", 0.3333, 0.6667, 0.1788], ["C", 0.3333, 0.1667, 0.1788], ["C", 0.5, 0.5, 0.1788], ["C", 0.6667, 0.8333, 0.1788], ["C", 0.5, 1.0, 0.1788], ["C", 0.6667, 0.3333, 0.1788], ["C", 0.8333, 0.6667, 0.1788], ["C", 0.8333, 0.1667, 0.1788], ["Si", 1.0, 0.5, 0.2202], ["Si", 0.1667, 0.8333, 0.2202], ["Si", 0.0, 0.0, 0.2202], ["Si", 0.1667, 0.3333, 0.2202], ["Si", 0.3333, 0.6667, 0.2202], ["Si", 0.3333, 0.1667, 0.2202], ["Si", 0.5, 0.5, 0.2202], ["Si", 0.6667, 0.8333, 0.2202], ["Si", 0.5, 1.0, 0.2202], ["Si", 0.6667, 0.3333, 0.2202], ["Si", 0.8333, 0.6667, 0.2202], ["Si", 0.8333, 0.1667, 0.2202], ["C", 0.1667, 0.6667, 0.234], ["C", 0.3333, 0.0, 0.234], ["C", 0.1667, 0.1667, 0.234], ["C", 0.3333, 0.5, 0.234], ["C", 0.5, 0.8333, 0.234], ["C", 0.5, 0.3333, 0.234], ["C", 0.6667, 0.6667, 0.234], ["C", 0.8333, 0.0, 0.234], ["C", 0.6667, 0.1667, 0.234], ["C", 0.8333, 0.5, 0.234], ["C", 0.0, 0.8333, 0.234], ["C", 0.0, 0.3333, 0.234], ["H", 0.1667, 0.6667, 0.2574], ["H", 0.3333, 0.0, 0.2574], ["H", 0.1667, 0.1667, 0.2574], ["H", 0.3333, 0.5, 0.2574], ["H", 0.5, 0.8333, 0.2574], ["H", 0.5, 0.3333, 0.2574], ["H", 0.6667, 0.6667, 0.2574], ["H", 0.8333, 0.0, 0.2574], ["H", 0.6667, 0.1667, 0.2574], ["H", 0.8333, 0.5, 0.2574], ["H", 0.0, 0.8333, 0.2574], ["H", 0.0, 0.3333, 0.2574], ["O", 0.2747, 0.5143, 0.6867], ["O", 0.168, 0.4432, 0.8845], ["Y", 0.685, 0.5046, 0.7958], ["Y", 0.8456, 0.3492, 0.6655], ["O", 0.0623, 0.0358, 0.6775], ["Y", 0.9186, 0.5921, 0.7341], ["O", 0.176, 0.3362, 0.9629], ["O", 0.448, 0.7259, 0.8533], ["O", 0.5743, 0.1051, 0.7504], ["O", 0.7587, 0.3401, 0.8101], ["O", 0.3879, 0.8594, 0.6854], ["Y", 0.9954, 0.4388, 0.795], ["O", 0.8527, 0.0089, 0.7522], ["O", 0.671, 0.3431, 0.6352], ["Y", 0.3716, 0.8777, 0.7334], ["O", 0.844, 0.1735, 0.9639], ["O", 0.8325, 0.1855, 0.633], ["O", 0.0956, 0.0693, 0.8859], ["O", 0.706, 0.8696, 0.6344], ["O", 0.8399, 0.9673, 0.8487], ["Y", 0.1577, 0.4427, 0.7295], ["La", 0.7257, 0.3455, 0.8616], ["O", 0.3158, 0.1666, 0.9634], ["Y", 0.7725, 0.148, 0.7277], ["Y", 0.1245, 0.0081, 0.9334], ["O", 0.2464, 0.2861, 0.7396], ["O", 0.1614, 0.6816, 0.9106], ["O", 0.6879, 0.5461, 0.7471], ["La", 0.9194, 0.8195, 0.8652], ["O", 0.9307, 0.3798, 0.7478], ["Y", 0.705, 0.1642, 0.9323], ["O", 0.5578, 0.956, 0.9061], ["O", 0.4826, 0.4955, 0.6355], ["O", 0.5145, 0.0228, 0.9641], ["O", 0.8302, 0.681, 0.6351], ["Y", 0.8879, 0.0691, 0.6648], ["Y", 0.1926, 0.6522, 0.67], ["O", 0.9361, 0.8006, 0.7193], ["O", 0.7228, 0.5719, 0.8449], ["O", 0.7589, 0.404, 0.9103], ["Y", 0.2793, 0.3253, 0.6671], ["O", 0.3398, 0.3034, 0.8493], ["Y", 0.6309, 0.9725, 0.8608], ["La", 0.4183, 0.7167, 0.7956], ["O", 0.4986, 0.7654, 0.7469], ["O", 0.5224, 0.1168, 0.8488], ["Y", 0.305, 0.0906, 0.8658], ["Y", 0.1835, 0.4939, 0.9348], ["Y", 0.8751, 0.0297, 0.8008], ["Y", 0.2239, 0.659, 0.8656], ["Y", 0.0294, 0.2187, 0.8663], ["O", 0.0689, 0.9936, 0.7916], ["Y", 0.5351, 0.7853, 0.6679], ["Y", 0.9396, 0.6064, 0.9324], ["Y", 0.4957, 0.5372, 0.8574], ["O", 0.9103, 0.7851, 0.9132], ["Y", 0.4435, 0.0941, 0.67], ["O", 0.979, 0.9923, 0.9648], ["La", 0.5007, 0.2798, 0.7336], ["O", 0.6577, 0.8492, 0.965], ["O", 0.6432, 0.678, 0.6883], ["O", 0.1584, 0.8408, 0.9613], ["O", 0.5604, 0.5541, 0.903], ["O", 0.3304, 0.167, 0.6359], ["O", 0.1331, 0.2957, 0.6328], ["O", 0.0119, 0.4983, 0.9628], ["O", 0.5122, 0.0046, 0.6348], ["O", 0.8856, 0.5613, 0.6844], ["La", 0.094, 0.036, 0.7352], ["O", 0.7152, 0.9591, 0.6962], ["O", 0.2167, 0.4881, 0.7763], ["O", 0.1543, 0.8243, 0.6383], ["O", 0.1534, 0.6268, 0.8212], ["O", 0.9603, 0.2621, 0.6936], ["O", 0.8161, 0.1944, 0.8789], ["O", 0.8216, 0.6541, 0.9651], ["O", 0.334, 0.6801, 0.9617], ["O", 0.4841, 0.2849, 0.7859], ["O", 0.5148, 0.5173, 0.9635], ["O", 0.3332, 0.8968, 0.7832], ["Y", 0.7014, 0.7734, 0.7307], ["Y", 0.6511, 0.5065, 0.666], ["O", 0.3483, 0.0704, 0.9106], ["O", 0.0196, 0.5082, 0.635], ["O", 0.1553, 0.8634, 0.8509], ["Y", 0.982, 0.8026, 0.6708], ["La", 0.2803, 0.3183, 0.7956], ["La", 0.5009, 0.3391, 0.9327], ["O", 0.9402, 0.6263, 0.7833], ["O", 0.6412, 0.9737, 0.8091], ["O", 0.1535, 0.6612, 0.7211], ["O", 0.6626, 0.321, 0.9636], ["Y", 0.125, 0.8174, 0.8032], ["O", 0.0205, 0.2515, 0.8172], ["O", 0.3481, 0.6801, 0.6345], ["O", 0.3128, 0.0434, 0.717], ["Y", 0.3621, 0.8761, 0.933], ["Y", 0.691, 0.7157, 0.9379], ["Y", 0.549, 0.1152, 0.7977], ["O", 0.496, 0.5471, 0.8066], ["O", 0.4643, 0.3223, 0.6855], ["O", 0.6576, 0.2249, 0.6945]]}, "structure_after_r2scan": {"lattice_angstrom": [[9.228, 5.328, 0.0], [-9.228, 5.328, 0.0], [0.0, 0.0, 45.742]], "sites_fractional": [["Si", 0.0046, 0.5022, 0.5999], ["Si", 0.1688, 0.832, 0.6025], ["Si", 0.0028, 0.0017, 0.5907], ["Si", 0.1584, 0.328, 0.5987], ["Si", 0.3367, 0.6679, 0.5996], ["Si", 0.3348, 0.1646, 0.6006], ["Si", 0.4938, 0.4968, 0.6001], ["Si", 0.6723, 0.837, 0.5996], ["Si", 0.5031, 0.9997, 0.6001], ["Si", 0.6665, 0.3336, 0.5995], ["Si", 0.8294, 0.6653, 0.6], ["Si", 0.8327, 0.1728, 0.5979], ["C", 0.1694, 0.6694, 0.5863], ["C", 0.3329, 0.9975, 0.5869], ["C", 0.1702, 0.167, 0.5846], ["C", 0.329, 0.497, 0.5859], ["C", 0.5043, 0.8342, 0.5857], ["C", 0.4993, 0.3331, 0.586], ["C", 0.6641, 0.6656, 0.5863], ["C", 0.8361, 0.0043, 0.5849], ["C", 0.6653, 0.1675, 0.5849], ["C", 0.8353, 0.5018, 0.5863], ["C", 0.0006, 0.8319, 0.5868], ["C", 0.999, 0.3354, 0.5844], ["Si", 0.1677, 0.6675, 0.5448], ["Si", 0.3335, 0.999, 0.5451], ["Si", 0.1682, 0.1673, 0.5431], ["Si", 0.3323, 0.4996, 0.5445], ["Si", 0.5005, 0.833, 0.5445], ["Si", 0.5, 0.333, 0.5447], ["Si", 0.665, 0.6654, 0.5446], ["Si", 0.8332, 0.0009, 0.543], ["Si", 0.666, 0.1672, 0.5441], ["Si", 0.8333, 0.4998, 0.5447], ["Si", 0.0006, 0.8323, 0.5437], ["Si", 0.9998, 0.3346, 0.5438], ["C", 0.1667, 0.5, 0.5304], ["C", 0.3333, 0.8333, 0.5304], ["C", 0.1667, 1.0, 0.5304], ["C", 0.3333, 0.3333, 0.5304], ["C", 0.5, 0.6667, 0.5304], ["C", 0.5, 0.1667, 0.5304], ["C", 0.6667, 0.5, 0.5304], ["C", 0.8333, 0.8333, 0.5304], ["C", 0.6667, 1.0, 0.5304], ["C", 0.8333, 0.3333, 0.5304], ["C", 0.0, 0.6667, 0.5304], ["C", 0.0, 0.1667, 0.5304], ["Si", 0.1667, 0.5, 0.489], ["Si", 0.3333, 0.8333, 0.489], ["Si", 0.1667, 1.0, 0.489], ["Si", 0.3333, 0.3333, 0.489], ["Si", 0.5, 0.6667, 0.489], ["Si", 0.5, 0.1667, 0.489], ["Si", 0.6667, 0.5, 0.489], ["Si", 0.8333, 0.8333, 0.489], ["Si", 0.6667, 1.0, 0.489], ["Si", 0.8333, 0.3333, 0.489], ["Si", 0.0, 0.6667, 0.489], ["Si", 0.0, 0.1667, 0.489], ["C", 0.1667, 0.6667, 0.4752], ["C", 0.3333, 0.0, 0.4752], ["C", 0.1667, 0.1667, 0.4752], ["C", 0.3333, 0.5, 0.4752], ["C", 0.5, 0.8333, 0.4752], ["C", 0.5, 0.3333, 0.4752], ["C", 0.6667, 0.6667, 0.4752], ["C", 0.8333, 0.0, 0.4752], ["C", 0.6667, 0.1667, 0.4752], ["C", 0.8333, 0.5, 0.4752], ["C", 0.0, 0.8333, 0.4752], ["C", 0.0, 0.3333, 0.4752], ["Si", 0.1667, 0.6667, 0.434], ["Si", 0.3333, 0.0, 0.434], ["Si", 0.1667, 0.1667, 0.434], ["Si", 0.3333, 0.5, 0.434], ["Si", 0.5, 0.8333, 0.434], ["Si", 0.5, 0.3333, 0.434], ["Si", 0.6667, 0.6667, 0.434], ["Si", 0.8333, 0.0, 0.434], ["Si", 0.6667, 0.1667, 0.434], ["Si", 0.8333, 0.5, 0.434], ["Si", 0.0, 0.8333, 0.434], ["Si", 0.0, 0.3333, 0.434], ["C", 1.0, 0.5, 0.4203], ["C", 0.1667, 0.8333, 0.4203], ["C", 0.0, 0.0, 0.4203], ["C", 0.1667, 0.3333, 0.4203], ["C", 0.3333, 0.6667, 0.4203], ["C", 0.3333, 0.1667, 0.4203], ["C", 0.5, 0.5, 0.4203], ["C", 0.6667, 0.8333, 0.4203], ["C", 0.5, 1.0, 0.4203], ["C", 0.6667, 0.3333, 0.4203], ["C", 0.8333, 0.6667, 0.4203], ["C", 0.8333, 0.1667, 0.4203], ["Si", 1.0, 0.5, 0.3789], ["Si", 0.1667, 0.8333, 0.3789], ["Si", 0.0, 0.0, 0.3789], ["Si", 0.1667, 0.3333, 0.3789], ["Si", 0.3333, 0.6667, 0.3789], ["Si", 0.3333, 0.1667, 0.3789], ["Si", 0.5, 0.5, 0.3789], ["Si", 0.6667, 0.8333, 0.3789], ["Si", 0.5, 1.0, 0.3789], ["Si", 0.6667, 0.3333, 0.3789], ["Si", 0.8333, 0.6667, 0.3789], ["Si", 0.8333, 0.1667, 0.3789], ["C", 0.1667, 0.6667, 0.3651], ["C", 0.3333, 0.0, 0.3651], ["C", 0.1667, 0.1667, 0.3651], ["C", 0.3333, 0.5, 0.3651], ["C", 0.5, 0.8333, 0.3651], ["C", 0.5, 0.3333, 0.3651], ["C", 0.6667, 0.6667, 0.3651], ["C", 0.8333, 0.0, 0.3651], ["C", 0.6667, 0.1667, 0.3651], ["C", 0.8333, 0.5, 0.3651], ["C", 0.0, 0.8333, 0.3651], ["C", 0.0, 0.3333, 0.3651], ["H", 0.1667, 0.6667, 0.3417], ["H", 0.3333, 0.0, 0.3417], ["H", 0.1667, 0.1667, 0.3417], ["H", 0.3333, 0.5, 0.3417], ["H", 0.5, 0.8333, 0.3417], ["H", 0.5, 0.3333, 0.3417], ["H", 0.6667, 0.6667, 0.3417], ["H", 0.8333, 0.0, 0.3417], ["H", 0.6667, 0.1667, 0.3417], ["H", 0.8333, 0.5, 0.3417], ["H", 0.0, 0.8333, 0.3417], ["H", 0.0, 0.3333, 0.3417], ["Si", 0.0016, 0.4973, 0.0], ["Si", 0.1636, 0.8337, 0.9987], ["Si", 0.9936, 0.9981, 0.0003], ["Si", 0.1675, 0.3308, 0.9994], ["Si", 0.3342, 0.6691, 0.9989], ["Si", 0.3273, 0.1646, 0.9998], ["Si", 0.5017, 0.5035, 0.0], ["Si", 0.6652, 0.8384, 0.0004], ["Si", 0.5026, 0.0044, 0.0003], ["Si", 0.6656, 0.3296, 0.9999], ["Si", 0.8307, 0.6641, 0.0012], ["Si", 0.8363, 0.1676, 0.9998], ["C", 0.1664, 0.6678, 0.0126], ["C", 0.3318, 0.9997, 0.0129], ["C", 0.1633, 0.1645, 0.0139], ["C", 0.3337, 0.5015, 0.0128], ["C", 0.4974, 0.8347, 0.0137], ["C", 0.4984, 0.3329, 0.0127], ["C", 0.6666, 0.6693, 0.014], ["C", 0.8316, 0.0012, 0.0145], ["C", 0.6687, 0.1673, 0.0141], ["C", 0.8334, 0.4976, 0.0133], ["C", 0.9983, 0.8321, 0.0135], ["C", 0.0023, 0.3334, 0.0137], ["Si", 0.1668, 0.6671, 0.0545], ["Si", 0.3327, 0.9996, 0.0546], ["Si", 0.1658, 0.1663, 0.0549], ["Si", 0.3333, 0.5004, 0.0545], ["Si", 0.4992, 0.8334, 0.0549], ["Si", 0.4995, 0.333, 0.0546], ["Si", 0.6666, 0.6673, 0.0551], ["Si", 0.833, 0.0003, 0.0552], ["Si", 0.6672, 0.1666, 0.055], ["Si", 0.8334, 0.4991, 0.0548], ["Si", 1.0, 0.8331, 0.0548], ["Si", 0.0004, 0.3331, 0.0548], ["C", 0.1667, 0.5, 0.0687], ["C", 0.3333, 0.8333, 0.0687], ["C", 0.1667, 1.0, 0.0687], ["C", 0.3333, 0.3333, 0.0687], ["C", 0.5, 0.6667, 0.0687], ["C", 0.5, 0.1667, 0.0687], ["C", 0.6667, 0.5, 0.0687], ["C", 0.8333, 0.8333, 0.0687], ["C", 0.6667, 1.0, 0.0687], ["C", 0.8333, 0.3333, 0.0687], ["C", 0.0, 0.6667, 0.0687], ["C", 0.0, 0.1667, 0.0687], ["Si", 0.1667, 0.5, 0.1101], ["Si", 0.3333, 0.8333, 0.1101], ["Si", 0.1667, 1.0, 0.1101], ["Si", 0.3333, 0.3333, 0.1101], ["Si", 0.5, 0.6667, 0.1101], ["Si", 0.5, 0.1667, 0.1101], ["Si", 0.6667, 0.5, 0.1101], ["Si", 0.8333, 0.8333, 0.1101], ["Si", 0.6667, 1.0, 0.1101], ["Si", 0.8333, 0.3333, 0.1101], ["Si", 0.0, 0.6667, 0.1101], ["Si", 0.0, 0.1667, 0.1101], ["C", 0.1667, 0.6667, 0.1239], ["C", 0.3333, 0.0, 0.1239], ["C", 0.1667, 0.1667, 0.1239], ["C", 0.3333, 0.5, 0.1239], ["C", 0.5, 0.8333, 0.1239], ["C", 0.5, 0.3333, 0.1239], ["C", 0.6667, 0.6667, 0.1239], ["C", 0.8333, 0.0, 0.1239], ["C", 0.6667, 0.1667, 0.1239], ["C", 0.8333, 0.5, 0.1239], ["C", 0.0, 0.8333, 0.1239], ["C", 0.0, 0.3333, 0.1239], ["Si", 0.1667, 0.6667, 0.1651], ["Si", 0.3333, 0.0, 0.1651], ["Si", 0.1667, 0.1667, 0.1651], ["Si", 0.3333, 0.5, 0.1651], ["Si", 0.5, 0.8333, 0.1651], ["Si", 0.5, 0.3333, 0.1651], ["Si", 0.6667, 0.6667, 0.1651], ["Si", 0.8333, 0.0, 0.1651], ["Si", 0.6667, 0.1667, 0.1651], ["Si", 0.8333, 0.5, 0.1651], ["Si", 0.0, 0.8333, 0.1651], ["Si", 0.0, 0.3333, 0.1651], ["C", 1.0, 0.5, 0.1788], ["C", 0.1667, 0.8333, 0.1788], ["C", 0.0, 0.0, 0.1788], ["C", 0.1667, 0.3333, 0.1788], ["C", 0.3333, 0.6667, 0.1788], ["C", 0.3333, 0.1667, 0.1788], ["C", 0.5, 0.5, 0.1788], ["C", 0.6667, 0.8333, 0.1788], ["C", 0.5, 1.0, 0.1788], ["C", 0.6667, 0.3333, 0.1788], ["C", 0.8333, 0.6667, 0.1788], ["C", 0.8333, 0.1667, 0.1788], ["Si", 1.0, 0.5, 0.2202], ["Si", 0.1667, 0.8333, 0.2202], ["Si", 0.0, 0.0, 0.2202], ["Si", 0.1667, 0.3333, 0.2202], ["Si", 0.3333, 0.6667, 0.2202], ["Si", 0.3333, 0.1667, 0.2202], ["Si", 0.5, 0.5, 0.2202], ["Si", 0.6667, 0.8333, 0.2202], ["Si", 0.5, 1.0, 0.2202], ["Si", 0.6667, 0.3333, 0.2202], ["Si", 0.8333, 0.6667, 0.2202], ["Si", 0.8333, 0.1667, 0.2202], ["C", 0.1667, 0.6667, 0.234], ["C", 0.3333, 0.0, 0.234], ["C", 0.1667, 0.1667, 0.234], ["C", 0.3333, 0.5, 0.234], ["C", 0.5, 0.8333, 0.234], ["C", 0.5, 0.3333, 0.234], ["C", 0.6667, 0.6667, 0.234], ["C", 0.8333, 0.0, 0.234], ["C", 0.6667, 0.1667, 0.234], ["C", 0.8333, 0.5, 0.234], ["C", 0.0, 0.8333, 0.234], ["C", 0.0, 0.3333, 0.234], ["H", 0.1667, 0.6667, 0.2574], ["H", 0.3333, 0.0, 0.2574], ["H", 0.1667, 0.1667, 0.2574], ["H", 0.3333, 0.5, 0.2574], ["H", 0.5, 0.8333, 0.2574], ["H", 0.5, 0.3333, 0.2574], ["H", 0.6667, 0.6667, 0.2574], ["H", 0.8333, 0.0, 0.2574], ["H", 0.6667, 0.1667, 0.2574], ["H", 0.8333, 0.5, 0.2574], ["H", 0.0, 0.8333, 0.2574], ["H", 0.0, 0.3333, 0.2574], ["O", 0.2764, 0.5077, 0.6874], ["O", 0.159, 0.4305, 0.8854], ["Y", 0.6842, 0.4906, 0.7959], ["Y", 0.8413, 0.3387, 0.6653], ["O", 0.0582, 0.0247, 0.6781], ["Y", 0.9178, 0.5803, 0.7342], ["O", 0.1754, 0.3333, 0.9637], ["O", 0.446, 0.7129, 0.8535], ["O", 0.5738, 0.0929, 0.7507], ["O", 0.7577, 0.3267, 0.8102], ["O", 0.387, 0.8494, 0.6859], ["Y", 0.9948, 0.4276, 0.7953], ["O", 0.8513, 0.9982, 0.7529], ["O", 0.6699, 0.3376, 0.6354], ["Y", 0.3719, 0.8669, 0.7334], ["O", 0.843, 0.1736, 0.9642], ["O", 0.8304, 0.1779, 0.6332], ["O", 0.0965, 0.0604, 0.8864], ["O", 0.7038, 0.8633, 0.6347], ["O", 0.8388, 0.9556, 0.8494], ["Y", 0.1594, 0.434, 0.7299], ["La", 0.726, 0.3331, 0.8618], ["O", 0.3132, 0.1605, 0.9639], ["Y", 0.7721, 0.1377, 0.7276], ["Y", 0.1246, 0.9994, 0.9341], ["O", 0.2448, 0.2753, 0.7411], ["O", 0.1576, 0.6738, 0.9107], ["O", 0.6874, 0.5328, 0.7475], ["La", 0.9204, 0.808, 0.8656], ["O", 0.9305, 0.3682, 0.7482], ["Y", 0.7006, 0.1557, 0.9329], ["O", 0.5556, 0.9413, 0.9067], ["O", 0.4814, 0.4904, 0.636], ["O", 0.5118, 0.0171, 0.9644], ["O", 0.827, 0.6738, 0.6356], ["Y", 0.8869, 0.0612, 0.6644], ["Y", 0.1915, 0.6429, 0.6699], ["O", 0.9348, 0.7892, 0.7199], ["O", 0.7237, 0.5598, 0.8451], ["O", 0.7588, 0.3926, 0.9103], ["Y", 0.2817, 0.3215, 0.6662], ["O", 0.3407, 0.2947, 0.8496], ["Y", 0.6286, 0.961, 0.8613], ["La", 0.4187, 0.7061, 0.7959], ["O", 0.4993, 0.7557, 0.7475], ["O", 0.5207, 0.1034, 0.8492], ["Y", 0.3044, 0.0809, 0.8661], ["Y", 0.1783, 0.4858, 0.9356], ["Y", 0.8753, 0.0196, 0.8014], ["Y", 0.2226, 0.646, 0.8664], ["Y", 0.0268, 0.2064, 0.8669], ["O", 0.0701, 0.9852, 0.7926], ["Y", 0.5341, 0.7756, 0.6679], ["Y", 0.9344, 0.5971, 0.933], ["Y", 0.4982, 0.5275, 0.8574], ["O", 0.9086, 0.7779, 0.9134], ["Y", 0.4368, 0.0835, 0.6698], ["O", 0.9817, 0.9902, 0.9651], ["La", 0.4996, 0.2682, 0.7334], ["O", 0.6581, 0.8447, 0.9652], ["O", 0.6416, 0.6679, 0.6887], ["O", 0.1592, 0.8368, 0.9619], ["O", 0.557, 0.5442, 0.9032], ["O", 0.3278, 0.1626, 0.636], ["O", 0.1315, 0.2922, 0.6331], ["O", 0.0114, 0.496, 0.9635], ["O", 0.5099, 1.0, 0.6352], ["O", 0.8829, 0.5507, 0.6849], ["La", 0.0909, 0.0268, 0.7343], ["O", 0.7176, 0.9491, 0.6967], ["O", 0.2161, 0.4791, 0.7771], ["O", 0.1543, 0.8207, 0.6388], ["O", 0.146, 0.6135, 0.8227], ["O", 0.9578, 0.2525, 0.6937], ["O", 0.8138, 0.1805, 0.8795], ["O", 0.8203, 0.6511, 0.9652], ["O", 0.3308, 0.6736, 0.9622], ["O", 0.4834, 0.2719, 0.7864], ["O", 0.5148, 0.514, 0.9639], ["O", 0.3331, 0.8834, 0.7839], ["Y", 0.7011, 0.7639, 0.7308], ["Y", 0.6495, 0.4979, 0.6658], ["O", 0.3508, 0.0653, 0.9108], ["O", 0.0163, 0.5025, 0.6356], ["O", 0.1557, 0.8544, 0.851], ["Y", 0.9788, 0.7925, 0.6708], ["La", 0.2804, 0.3072, 0.7959], ["La", 0.4958, 0.3317, 0.9339], ["O", 0.9396, 0.6143, 0.7835], ["O", 0.6402, 0.961, 0.8099], ["O", 0.1528, 0.6502, 0.7217], ["O", 0.6618, 0.3182, 0.9639], ["Y", 0.1247, 0.806, 0.8034], ["O", 0.0196, 0.2403, 0.8177], ["O", 0.3471, 0.674, 0.635], ["O", 0.3103, 0.0316, 0.7178], ["Y", 0.3598, 0.8666, 0.9338], ["Y", 0.6874, 0.7098, 0.9378], ["Y", 0.5489, 0.1027, 0.7979], ["O", 0.4975, 0.5371, 0.8068], ["O", 0.4623, 0.3131, 0.6859], ["O", 0.6537, 0.2127, 0.6948]]}, "definitions": "The barrier for holes is the channel's valence edge less the insulator's, and that for electrons is the insulator's conduction edge less the channel's. By our own rule, the glass's valence edge passes over one filled level for every 20 anions, which in oxides usually puts it 0.2 to 0.7 eV under the highest, and with nitrogen can put it further. Its conduction edge passes over up to as many empty levels that are spread over fewer than ten atoms.", "notes_on_the_results": {"caveats": ["Half or more of this design's stacks partly crystallised, so its mean barriers aren't those of a wholly amorphous insulator."]}, "run_times": ["r²SCAN and HSE06 on the channel's crystal (8 atoms): 8 s on 16 vCPUs (Intel Xeon).", "melt, quench and vibrations of the glass with PET-MAD, 6 runs (100 atoms): 1,432 to 2,539 s each on 4 vCPUs (AMD EPYC).", "r²SCAN relaxation of the glass in the DFT code, 6 runs (100 atoms): 116 to 353 s each on 16 vCPUs (AMD EPYC, Intel Xeon).", "levels of the glass in the DFT code, once with HSE06 and twice with dielectric-dependent PBE0, 6 runs (100 atoms): 245 to 661 s each on 16 vCPUs (AMD EPYC, Intel Xeon).", "melt and quench of the insulator on the channel with PET-MAD, 10 runs (270 atoms): 729 to 1,856 s each on 16 vCPUs (AMD EPYC, Intel Xeon).", "r²SCAN relaxation of the stack in the DFT code, 10 runs (366 atoms): 270 to 1,092 s each on 16 vCPUs (Intel Xeon)."]}